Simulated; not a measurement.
{"formula": "SrPdPtIn5", "space_group": "Imm2", "property": "orbital make-up of the electronic states", "method": {"name": "r²SCAN, with Löwdin's projections of the states", "program": "our DFT code", "known_error": "In our tests on 61 crystals, our DFT code and VASP agreed within 0.05 eV on a centre and 1 point on a share nine times in ten, but another choice of orbitals often changes a share by 10 to 60% of itself, and typically moves a centre by 0.1 eV, or by 0.3 for an early metal's d and 0.7 for a metal's p."}, "notes": ["Our DFT code projects the states on free atoms' orbitals, made orthogonal by Löwdin's method, and our own script averages over energy, so counts and shares are approximate.", "A shell's centre is the mean energy of the middle 80% of its filled states, over all its element's atoms, and its marks are the means around their 10% and 90% points. Its count includes its share of the bonds, so a formally empty shell has one too.", "Energies are from the Fermi level, and states are counted down to −12 eV, or −17 for In 5s and In 5p. A shell may have gaps between its marks, so its centre is a mean and needn't be a level. Weight in a distant band can pull a mark far out, and the centre too.", "Densities of states are of both spins, and are converged to about 5%, except beside narrow peaks and in dips. Those at the Fermi level are averaged over about 0.1 eV, so beside a steep edge they take in its tail.", "The rest of the states lies in shells that aren't named, such as most elements' outer s, or in no orbital, as between the atoms. Most metals' empty p shells aren't projected on, so their neighbours' counts and shares take in part of that weight.", "The empty d shell of Sr is projected on for the shares, and not for the counts.", "The d shell of Sr is wide enough to take in part of the neighbours' states, so its weight at the Fermi level can be too high.", "These states are calculated without spin–orbit coupling, which would split In 5p and Pt 5d."], "structure": {"cell": {"a": 4.363, "b": 8.051, "c": 10.76}, "sites": [["Sr", "2a", 0, 0, 0], ["Pd", "2b", 0, 0.5, 0.2386], ["Pt", "2b", 0, 0.5, 0.7499], ["In", "2b", 0, 0.5, 0.9955], ["In", "4d", 0, 0.1941, 0.647], ["In", "4d", 0, 0.1955, 0.3413]], "relaxed_in": "r²SCAN", "starting_structure": "a calculated one from the Open Quantum Materials Database"}, "values": {"filled_shells": {"Pd 4d": {"electrons_per_atom": 9.4, "centre_eV": -3.37, "lower_mark_eV": -4.5, "upper_mark_eV": -2.1}, "Pt 5d": {"electrons_per_atom": 9.1, "centre_eV": -3.41, "lower_mark_eV": -4.8, "upper_mark_eV": -1.9}, "In 5s": {"electrons_per_atom": 1.1, "centre_eV": -5.71, "lower_mark_eV": -8.9, "upper_mark_eV": -1.6}, "In 5p": {"electrons_per_atom": 2.1, "centre_eV": -3.25, "lower_mark_eV": -7.5, "upper_mark_eV": -0.6}}, "states_at_the_fermi_level_per_eV_per_atom": 0.28, "mean_states_per_eV_per_atom_in_ranges_from_the_fermi_level": {"−1.5 to 0 eV": 0.44, "−0.3 to 0 eV": 0.33, "0 to 0.3 eV": 0.27, "0 to 1.5 eV": 0.3}, "shares_at_the_fermi_level_percent": {"In 5p": 57, "Sr 4d": 11, "In 5s": 10, "Pt 5d": 8, "Pd 4d": 6, "the rest": 7}, "states_at_the_fermi_level_per_eV_per_atom_of_its_element": {"Sr 4d": 0.25, "Pd 4d": 0.14, "Pt 5d": 0.18, "In 5s": 0.045, "In 5p": 0.26}}, "ground_state": {"method": "r²SCAN", "program": "our DFT code", "energy_above_hull_meV_per_atom": 26, "magnetic_order": "none"}, "notes_on_the_results": {"notes": ["Within 1.5 eV of the Fermi level the density of states, per eV and atom and averaged over about 0.1 eV, is highest (0.52) at −1.10 eV. Within 1.5 eV of the Fermi level it is lowest (0.25) at +1.40 eV."]}, "run_times": {"this_property": ["Our DFT code, r²SCAN single point with density of states, 2 runs (8 atoms, 9×9×9 k-mesh, 17×17×17 k-mesh for the density of states): 88 s to 1.7 min each on 16 vCPUs (AMD EPYC).", "Of these, the runs added for the analysis of the shells (methods run: r²SCAN) used 23 vCPU-minutes.", "Of these, the runs added for the analysis of the Fermi level (methods run: r²SCAN) used 27 vCPU-minutes.", "A calculation may also rest on runs that weren't added for it."]}}